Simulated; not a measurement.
{"formula": "V2O5", "space_group": "Pnma", "property": "dielectric response", "method": {"name": "r²SCAN perturbation theory for the field, and r²SCAN+rVV10 finite displacements for the vibrations, at 0 K", "program": "dft", "known_error": "In our tests against measurements, in r²SCAN, electronic permittivities under 5, in transition metals' compounds, were typically 10% off (4 crystals), and static ones under 20 were 4% off (85, mostly measured at room temperature)."}, "notes": ["The indices and the reflectance, at normal incidence, hold well below the gap and above the vibrations, and the polarisability is by Clausius and Mossotti's relation. A single permittivity is a mean over directions, and the single index and the reflectance follow from the mean electronic permittivity. The principal indices are listed lowest first, and the birefringence is their spread.", "Tensors have x along a and y in the plane of a and b, and a Born tensor is that of the atom at its site's listed position, with a row for each direction of the field. An element's sites are numbered in the structure's order.", "The listed frequencies are harmonic, at Γ and transverse, with each degenerate set given once. Stability away from Γ wasn't calculated.", "The remaining notes are on the crystal's structure and ground state.", "A crystal with this formula and space group has been made, but this one began from another, predicted structure, and needn't have the same arrangement of atoms.", "In our tests on thirteen oxides of pentavalent V, the gap in r²SCAN was from 13% narrower than the measured one to 30% wider, and more often wider."], "caution": "The crystal's structure or ground state is in some doubt; see the notes after the results.", "values": {"static_permittivity": 7.33, "electronic_permittivity": 3.96, "ionic_permittivity": 3.37, "refractive_index": 1.99, "principal_refractive_indices": [1.835, 1.958, 2.164], "birefringence": 0.329, "reflectance_below_the_gap": 0.11, "electronic_polarisability_Å3_per_formula_unit": 11.9, "static_permittivity_tensor": [[4.57, 0, 0], [0, 10.2, 0], [0, 0, 7.22]], "electronic_permittivity_tensor": [[3.37, 0, 0], [0, 4.68, 0], [0, 0, 3.83]], "born_charges_e": [{"site": "V1", "mean": 4.55, "tensor": [[3.62, 0, 0.61], [0, 5.74, 0], [-1.48, 0, 4.29]]}, {"site": "V2", "mean": 4.44, "tensor": [[3.34, 0, -0.99], [0, 5.66, 0], [-1.46, 0, 4.33]]}, {"site": "O1", "mean": -0.79, "tensor": [[-1.04, 0, -0.37], [0, -0.44, 0], [-0.39, 0, -0.88]]}, {"site": "O2", "mean": -2.18, "tensor": [[-2.13, 0, 1.64], [0, -0.6, 0], [2.73, 0, -3.82]]}, {"site": "O3", "mean": -1.1, "tensor": [[-1.76, 0, 1.08], [0, -0.6, 0], [0.48, 0, -0.95]]}, {"site": "O4", "mean": -2.46, "tensor": [[-1.01, -0.87, -0.32], [-1.38, -4.88, -1.84], [-0.4, -1.76, -1.49]]}], "infrared_active_frequencies_cm-1": [50, 86, 98, 129, 142, 161, 164, 176, 230, 251, 278, 298, 309, 318, 329, 351, 354, 456, 488, 518, 586, 595, 677, 686, 883, 926, 948, 1040, 1053, 1083, 1087], "permittivity_that_each_adds": [0.04, 0.0, 0.03, 0.0, 0.02, 0.0, 0.02, 0.04, 0.0, 0.01, 0.0, 0.0, 0.03, 0.02, 0.0, 0.01, 0.06, 0.04, 0.02, 0.03, 0.0, 0.0, 1.76, 0.94, 0.22, 0.02, 0.0, 0.01, 0.01, 0.02, 0.02], "other_optical_frequencies_cm-1": [43, 48, 53, 58, 67, 72, 99, 113, 120, 120, 122, 134, 137, 139, 157, 164, 179, 226, 227, 242, 260, 268, 283, 295, 309, 318, 339, 343, 346, 348, 349, 361, 470, 489, 546, 575, 595, 605, 614, 664, 665, 677, 687, 893, 938, 944, 1032, 1044, 1080, 1103], "highest_polar_longitudinal_frequency_cm-1": 1104}, "measured": ["Measured on V2O5 (Pmmn): electronic permittivity 4.", "Measured on V2O5 (layered V2O5 (PDF 41-1426), Pmmn): highest zone-centre phonon 996 cm⁻¹ (powder, operando Raman spectroscopy).", "Measured on V2O5 (Pmmn): highest zone-centre phonon 992 cm⁻¹ (Raman spectroscopy).", "Measured on V2O5 (Pmmn): refractive index 2.42.", "Measured on V2O5 (Pmmn): static permittivity 13.8.", "Measured on V2O5 (Pmmn): static permittivity 14."], "structure": {"cell": {"a": 9.038, "b": 5.846, "c": 7.62}, "sites": [["V", "4c", 0.079, 0.25, 0.1822], ["V", "4c", 0.3211, 0.25, 0.8452], ["O", "4c", 0.192, 0.25, 0.7076], ["O", "4c", 0.2435, 0.25, 1.0592], ["O", "4c", 0.4378, 0.25, 0.4423], ["O", "8d", 0.0757, 0.4958, 0.316]], "relaxed_in": "r²SCAN+rVV10", "starting_structure": "a calculated one from the Materials Project"}, "ground_state": {"method": "r²SCAN+rVV10", "program": "dft", "energy_above_hull_meV_per_atom": 55, "magnetic_order": "none"}, "notes_on_the_results": {"notes": ["Light that passes straight through the layers has indices of 1.958 and 2.164, which differ by 0.206.", "For a field straight across the layers the static permittivity is 4.57. Of the 3.37 that the ions add to the mean permittivity, 1.76 comes from the vibration at 677 cm⁻¹ (kinetic energy 76% O and 24% V) and 0.94 from that at 686 cm⁻¹ (78% O and 22% V). The polar vibrations' mean frequency, weighted by what each adds and taken over inverse squares, is 580 cm⁻¹. That leaves out those under 164 cm⁻¹, which together add only 0.08.", "The lowest optical vibration's kinetic energy is 59% V and 41% O, and the highest one's 76% O and 24% V.", "The structure's symmetry forbids piezoelectricity.", "The remaining notes are on the crystal's structure and ground state.", "The crystal's relaxation moved far from the starting structure.", "The crystal lies 55 meV per atom above another structure of this formula, one from our own calculations in space group P4/n.", "Another structure of this formula, a measured one (COD 2020756) in space group Pmmn, lies 42 meV per atom below the crystal."]}, "run_times": {"this_property": ["r²SCAN+rVV10 finite-difference Γ-point phonons with their ground state (28 atoms, 24 k-points): 2.0 min on 16 vCPUs (AMD EPYC).", "r²SCAN DFPT permittivity and Born charges with their ground state (28 atoms, 24 k-points, further k-points of its own for the field's response): 23 s on 16 vCPUs (AMD EPYC).", "Together these used 38 vCPU-minutes."]}}